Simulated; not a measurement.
{"formula": "Ca3LaMn2Ir2O12", "space_group": "P1", "property": "magnetic ground state among collinear orders", "method": {"name": "r²SCAN+U (U = 1.7 eV on Mn)", "program": "dft", "known_error": "On oxides and halides with a U in our tests, it told rightly whether a magnet has a net moment or is an antiferromagnet in 158 of 184, missed measured ordered moments by 0.3 μB on average, and gave an order to 10 of 11 that really have none. Its competing phases and elements may have used any of our builds. Put on one zero, their energies agreed within 0.13 meV per atom in nine of ten, but about one magnetic run in fifty ended in another state."}, "notes": ["The moments are spins alone, and a site's is that within a sphere whose radius is about 0.4 of its atom's shortest bond. That holds only a third to three quarters of a 4d or 5d ion's spin.", "A label such as Mn1 counts that element's sites, in the structure's order.", "The values with spin–orbit coupling rest on a further run, with no atom moved and the spins started along c. All the others leave it out.", "The polarisation is averaged over about 0.1 eV.", "The magnetic orders were compared without spin–orbit coupling, which is strong on Ir, and can change which is lowest."], "caution": "Some of these results are doubtful; see the notes after them.", "structure": {"cell": {"a": 5.449, "b": 5.614, "c": 7.624, "alpha": 90.3, "beta": 90.19, "gamma": 88.32}, "sites": [["Ca", "1a", 0, 0, 0], ["Ca", "1a", 0.0228, 0.1137, 0.4999], ["Ca", "1a", 0.4965, 0.6169, 0.5014], ["La", "1a", 0.5208, 0.513, 0.002], ["Mn", "1a", 0.0116, 0.5578, 0.7442], ["Mn", "1a", 0.5116, 0.0581, 0.2562], ["Ir", "1a", 0.0123, 0.5569, 0.2554], ["Ir", "1a", 0.5111, 0.059, 0.747], ["O", "1a", 0.0891, 0.5852, -0.0028], ["O", "1a", 0.2015, 0.8424, 0.3016], ["O", "1a", 0.2218, 0.867, 0.7043], ["O", "1a", 0.3184, 0.3543, 0.3005], ["O", "1a", 0.3131, 0.3628, 0.7043], ["O", "1a", 0.418, 0.0771, 1.0033], ["O", "1a", 0.6079, 0.0274, 0.4997], ["O", "1a", 0.7161, 0.7622, 0.792], ["O", "1a", 0.7136, 0.7671, 0.2082], ["O", "1a", 0.798, 0.2525, 0.8009], ["O", "1a", 0.8243, 0.2712, 0.2002], ["O", "1a", 0.9148, 0.5263, 0.5032]], "relaxed_in": "r²SCAN+U (U = 1.7 eV on Mn)", "starting_structure": "a calculated one from the Alexandria database"}, "values": {"magnetic_order": "ferrimagnetic", "kind_of_order_is_decided_in_this_method": false, "net_moment_μB_per_formula_unit": 5.0, "magnetisation_T": 0.25, "site_moments_μB": {"Mn1": 3.37, "Mn2": 3.42, "Ir1": -0.58, "Ir2": -0.62, "O1": -0.05, "O2": -0.13, "O3": -0.12, "O4": -0.05, "O5": -0.07, "O6": -0.07, "O7": -0.12, "O8": -0.06, "O9": -0.06, "O10": -0.12, "O11": -0.13, "O12": -0.09}, "spin_polarisation_at_fermi_level_percent": 100, "whole_band_gap_of_the_insulating_spin_eV": 2.05, "with_spin_orbit": {"sizes_of_spin_moments_μB": {"Mn": 3.38, "Ir": 0.52}, "net_spin_moment_μB_per_formula_unit": 5.36}, "without_it_on_the_same_k_points": {"sizes_of_spin_moments_μB": {"Mn": 3.39, "Ir": 0.6}, "net_spin_moment_μB_per_formula_unit": 5.0}, "list_of_orders": [{"order": "parallel spins on Mn1 and Mn2 with Ir1 and Ir2 opposed", "energy_meV_per_magnetic_atom": 0}, {"order": "spins opposed in none of the Mn1–Mn2 pairs at 5.36 Å, none of the Mn1–Mn1 pairs at 5.45 Å and all of the Mn1–Mn2 pairs at 5.49 Å", "energy_meV_per_magnetic_atom": 15.4}, {"order": "spins opposed in all of the Mn1–Mn2 pairs at 5.36 Å, none of the Mn1–Mn1 pairs at 5.45 Å and none of the Mn1–Mn2 pairs at 5.49 Å", "energy_meV_per_magnetic_atom": 28}]}, "ground_state": {"method": "r²SCAN+U", "program": "dft", "energy_above_hull_meV_per_atom": 45}, "notes_on_the_results": {"notes": ["By their coarse meshes of k-points, the list's energies can be several meV off.", "Spins are opposed in all of the Ir1–Mn1 pairs at 3.73 Å and in all of the Ir2–Mn2 pairs at 3.74 Å. The pairs that O bridges at over 140° are Ir–O–Mn at 3.73 to 3.97 Å (146 to 154°), all opposed.", "This is the lowest state found from 34 collinear starts. The list's distances and energies, per Mn or Ir atom, are from rougher runs with fewer k-points, on the structure relaxed from parallel spins. With the two compared states relaxed and with the full k-points, the best other state of short period whose large spins aren't parallel (spins opposed in all of the Mn1–Mn2 pairs at 5.36 Å, none of Mn1–Mn1 at 5.45 Å and all of Mn1–Mn2 at 5.49 Å) lies 28 meV per Mn or Ir atom higher. An order that turns over less often, as with two layers up and two down, or unevenly, as with one spin in four, lies closer to parallel spins, at +14.7 meV per Mn or Ir atom with the full k-points, but isn't counted as the best other state. The list leaves out further states, from +33 up.", "The electrons with a U may settle in several states, and this is the lowest that a search found in this cell.", "It is a half-metal, with its gap in the minority spin.", "The crystal comes out as a metal with its U, which suits insulators: a U favours moments, and an order of charges or orbitals that would open a gap can be missed.", "Spin–orbit coupling takes the ground state's density of states at the Fermi level from 0.26 to 0.32 per eV per atom."]}}